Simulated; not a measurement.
{"formula": "LaMn4B4", "space_group": "P2/c", "property": "relaxed structure and formation energy", "method": {"name": "r²SCAN", "program": "dft", "known_error": "On magnetic metals in our tests, it missed measured formation enthalpies by 0.08 eV per atom and volumes by 2% on average. Its competing phases and elements may have used any of our builds. Put on one zero, their energies agreed within 0.13 meV per atom in nine of ten, but about one magnetic run in fifty ended in another state."}, "notes": ["A learned potential took the relaxation's first steps, and DFT finished it. No distortion of lower symmetry was looked for, except any that an order of spins or orbitals brings, so the crystal may be unstable against one.", "The hull is built from a list of measured and predicted phases of these elements, in the same method. Most of those were relaxed by a learned potential and then loosely by DFT, which in a few left the potential's cell as it was.", "In our tests the cohesive energies of 22 transition metals missed by 0.4 eV per atom on average, and a compound carries its elements' errors in proportion.", "The states at the Fermi level are averaged over about 0.1 eV.", "A label such as Mn1 counts that element's sites, in the structure's order.", "Our list of phases has no other structure of this formula, so none was compared.", "r²SCAN can give a metal moments that are too large, or that the real one lacks, and can choose the wrong order."], "values": {"formation_energy_eV_per_atom": -0.333, "energy_above_hull_meV_per_atom": 83, "cohesive_energy_eV_per_atom": 4.96, "band_gap_eV": 0.0, "states_at_fermi_level_per_eV_per_atom": 0.48, "unenhanced_sommerfeld_coefficient_mJ_per_K2_per_mol_of_atoms": 1.14, "density_g_per_cm3": 6.31, "volume_Å3_per_atom": 11.74, "magnetic_order": "antiferromagnetic", "kind_of_order_is_decided_in_this_method": true, "net_moment_μB_per_formula_unit": 0.0, "dimensions_of_bonding": 3, "is_polar": false, "nearest_neighbours_Å": {"B–B": 1.73, "Mn–B": 2.08, "La–B": 2.81}, "neighbours": {"La": "12 B (8 at 2.81 to 3.00 and 4 at 3.40 to 3.67 Å), 8 Mn at 2.96 to 3.25 Å and 2 La at 3.96 Å [2 more B at 4.39 Å]", "Mn1": "5 B at 2.08 to 2.34 Å, 6 Mn at 2.56 to 2.84 Å and 2 La at 2.96 and 3.15 Å", "Mn2": "5 B (4 at 2.08 to 2.22 and 1 at 2.54 Å), 6 Mn at 2.54 to 2.82 Å and 2 La at 3.07 and 3.25 Å", "B1": "1 B at 1.73 Å, 5 Mn (4 at 2.08 to 2.18 and 1 at 2.54 Å) and 3 La (1 at 2.86, 1 at 3.00 and 1 at 3.40 Å)", "B2": "1 B at 1.73 Å, 5 Mn at 2.08 to 2.34 Å and 2 La at 2.81 and 2.93 Å"}, "lowest_mixture_of_other_formulas": [{"formula": "MnB", "space_group": "Pnma", "share_of_atoms": 0.889, "formation_energy_eV_per_atom": -0.468, "structure_is_from": "the Materials Project"}, {"formula": "La", "share_of_atoms": 0.111}], "energy_above_that_mixture_meV_per_atom": 83}, "structure": {"cell": {"a": 7.252, "b": 3.956, "c": 10.279, "beta": 134.22}, "sites": [["La", "2e", 0, 0.2169, 0.25], ["Mn", "4g", 0.2536, 0.1314, 0.6309], ["Mn", "4g", 0.4745, 0.3715, 0.1148], ["B", "4g", 0.1261, 0.3634, 0.047], ["B", "4g", 0.4829, 0.1285, 0.9239]], "relaxed_in": "r²SCAN", "before_relaxation": {"source": "a calculated one from the Alexandria database", "space_group": "P4_2/n", "origin_choice": 2, "cell": {"a": 7.179, "c": 3.917}, "sites": [["La", "2a", 0.25, 0.25, 0.25], ["Mn", "8g", 0.1238, 0.6341, 0.1343], ["B", "8g", 0.0542, 0.9191, 0.1367]]}}, "notes_on_the_results": {"notes": ["The crystal's relaxation began in space group P4_2/n with 18 atoms in the primitive cell, and didn't keep that symmetry.", "The formation energy is relative to double hcp La, antiferromagnetic δ-Mn (lower in r²SCAN than its usual form) and α-rhombohedral B."]}, "run_times": {"relaxation_and_ground_state": ["The learned potential PET-OMat, first guess at the structure, which DFT may not use (18 atoms): 11 s on 4 vCPUs (AMD EPYC).", "r²SCAN single point, 2 runs (18 atoms): 11 s (48 k-points, spin-polarised) and 11 s (160 k-points, light settings) on 4 vCPUs (AMD EPYC).", "r²SCAN single point, 50 runs (spin-polarised): from 9 s to 91 s (both of those: 18 atoms, 160 k-points, light settings) on 16 vCPUs, summing to 21 min.", "r²SCAN relaxation, 10 runs (spin-polarised): from 15 s (18 atoms, 192 k-points, 6 steps) to 2.0 min (18 atoms, 180 k-points, 13 steps) on 16 vCPUs, summing to 9.5 min.", "r²SCAN single point (18 atoms, 160 k-points, spin-polarised, light settings): 5.1 min on 16 vCPUs (Intel Xeon).", "r²SCAN single point with band energies (36 atoms, 224 k-points, bands at 179 k-points, spin-polarised): 1.7 min on 16 vCPUs (Intel Xeon).", "Together these used 10 vCPU-hours."]}}